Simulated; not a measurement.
{"material": "amorphous Hf₇₀Ba₁₈Ti₁₂ oxide", "nominal_atomic_percent": {"Ba": 6.38, "Hf": 24.82, "O": 64.54, "Ti": 4.26}, "how_its_cells_were_made": "The learned potential PET-MAD-S 1.6 cooled 6 melts of about 100 atoms (starting temperature 4300 to 4500 K) at 95 to 99 K/ps, with its pressure corrected to DFT's, to 45% of their starting temperature, and then to 300 K in a few ps. VASP, in r²SCAN+rVV10 without spin, then relaxed each glass's atoms and volume at 0 K. Springs kept the hot anions from pairing. So fast a quench leaves more disorder than a real glass has, and the composition may really crystallise or unmix.", "cell": "Number 6 of 6. One cell's values scatter about the glass's.", "atoms_in_the_cell": {"Ba": 6, "Hf": 25, "O": 64, "Ti": 4}, "structure": {"method": "A learned potential's quench, last relaxed in r²SCAN+rVV10 by our DFT code.", "cubic_cell_side_angstrom": 11.046, "positions_angstrom": {"Ba": [[9.07, 9.28, 6.62], [6.87, 2.64, 5.24], [10.97, 3.9, 2.52], [6.98, 1.75, 1.39], [4.23, 6.49, 3.51], [3.41, 0.82, 0.78]], "Hf": [[7.97, 6.36, 4.44], [7.93, 6.62, 8.7], [10.18, 0.23, 10.52], [10.08, 1.8, 7.43], [6.83, 0.89, 8.51], [5.47, 6.97, 6.89], [7.55, 5.52, 1.34], [2.07, 7.71, 6.44], [3.23, 6.44, 9.23], [4.62, 9.67, 8.64], [9.81, 8.02, 1.53], [2.27, 4.35, 6.37], [4.22, 10.55, 5.5], [4.07, 4.2, 0.78], [5.95, 3.93, 9.2], [1.23, 1.08, 4.64], [9.09, 3.78, 10.2], [1.17, 10.42, 8.22], [1.31, 3.32, 9.4], [3.71, 1.56, 7.81], [10.79, 6.34, 9.94], [2.11, 8.78, 0.02], [6.99, 9.57, 3.14], [5.25, 7.84, 0.39], [10.08, 4.97, 6.42]], "O": [[9.39, 6.23, 0.41], [9.47, 9.43, 11.03], [9.0, 9.62, 2.49], [2.24, 7.77, 4.51], [5.38, 2.97, 10.94], [0.11, 7.9, 2.93], [9.49, 5.11, 8.67], [4.64, 2.91, 2.43], [2.25, 8.39, 8.89], [4.17, 8.59, 6.43], [9.65, 7.63, 8.9], [4.33, 4.98, 9.89], [4.71, 0.64, 9.37], [8.25, 7.08, 2.46], [0.49, 7.65, 0.23], [5.56, 8.29, 2.27], [9.99, 1.05, 1.33], [1.87, 1.38, 8.87], [6.66, 10.16, 1.0], [3.01, 3.49, 8.01], [5.46, 10.59, 4.0], [2.41, 10.37, 4.63], [3.27, 7.04, 0.2], [0.11, 10.47, 3.82], [0.96, 5.97, 6.29], [6.32, 5.41, 7.87], [4.09, 9.47, 10.72], [6.99, 7.99, 7.56], [10.27, 10.89, 8.51], [6.61, 9.94, 9.11], [3.81, 4.28, 5.03], [0.52, 0.77, 6.55], [4.88, 7.64, 9.03], [7.62, 8.42, 4.61], [1.06, 10.41, 10.38], [3.08, 10.59, 7.54], [9.08, 3.25, 6.43], [5.51, 10.99, 7.05], [7.14, 7.77, 10.64], [3.52, 1.45, 5.74], [2.72, 4.58, 2.41], [7.63, 2.69, 9.28], [0.68, 9.02, 6.81], [8.55, 3.73, 1.08], [7.37, 5.11, 10.21], [2.53, 3.19, 11.0], [5.48, 5.82, 1.12], [1.49, 3.23, 4.88], [6.09, 6.23, 5.2], [7.23, 4.85, 3.21], [9.73, 5.25, 4.48], [8.66, 6.37, 6.53], [1.45, 5.53, 9.12], [7.9, 0.55, 3.56], [10.36, 2.2, 9.51], [2.21, 1.73, 2.96], [8.16, 0.45, 10.21], [11.01, 4.31, 10.72], [2.22, 9.47, 1.89], [8.24, 0.85, 7.12], [3.43, 6.18, 7.15], [5.61, 2.51, 7.74], [10.42, 1.77, 4.0], [0.43, 3.54, 7.42]], "Ti": [[9.67, 0.37, 3.03], [7.62, 9.68, 10.65], [1.38, 9.11, 3.48], [3.18, 3.24, 3.57]]}}, "density": {"method": "The volume that VASP's r²SCAN+rVV10 gave after the learned potential's quench.", "known_error": "It was 4% from the measured density (root mean square) in 45 oxide glasses and dense films.", "g_per_cm3": 8.01}, "thermal_conductivity": {"method": "Calculated by the harmonic theory of Allen and Feldman, in r²SCAN+rVV10 without spin, by our plane-wave PAW DFT code. That relaxed the cell's atoms again at its volume, to 0.003 eV/Å, and found its force constants by perturbation theory, at 500 eV and Γ. They were interpolated to 4×4×4 wavevectors, with the long-ranged forces of the Born charges. A mode's diffusivity sums its couplings to the others by the heat flux, and we gave that sum's delta function a Gaussian's standard deviation of 1.1 meV, which is four spacings of the lower half of the modes. The modes have Bose–Einstein statistics, and the structure is frozen at every temperature. Anharmonicity, the long free paths of sound waves, any electrons' heat and a film's interfaces are left out.", "known_error": "It usually reads low, and it failed its check on films. For about 55 bulk oxide glasses at room temperature, it gave a median 0.8 of the measured value, and 0.65 to 1.1 for eight in ten. About a quarter of those were measured as diffusivities, which we multiplied by our own heat capacities. For 19 oxide and nitride films the median was 0.8 too, but that range was 0.5 to 1.6, and it predicted the changes between one laboratory's films no better than assuming none. In–Zn and In–Ga–Zn oxides read 0.45 to 0.75, and no oxide of Hf or Zr could be checked. Other temperatures are nearly unchecked, and the cold values can be much lower still, as Si₃N₄'s was at 100 K.", "at_300_k_w_per_m_k": 0.7, "along_x_y_and_z_at_300_k_w_per_m_k": [0.718, 0.699, 0.683], "by_temperature_w_per_m_k": {"100 K": 0.357, "150 K": 0.481, "200 K": 0.578, "250 K": 0.649, "300 K": 0.7, "400 K": 0.764, "500 K": 0.8, "600 K": 0.821}}, "dielectric_response": {"method": "Perturbation theory in r²SCAN+rVV10 by our DFT code, on a shifted 2×2×2 mesh, with the ions' part from the harmonic modes at Γ. One soft mode can dominate that part in a cell.", "known_error": "These weren't themselves checked against measurements. In 356 oxide cells both constants were a median 2% above those of a method in VASP, whose static constant erred by about 25% against measured oxides. That one was 1.6 to 1.8 times too high for five of nine films with much La or Zr, and only 0.4 to 0.6 of the four highest measured constants, those of Nb₂O₅, SrTa₂O₆, LaLuO₃ and a bismuth borate.", "electronic_dielectric_constant": 4.14, "static_dielectric_constant": 18.6, "mean_born_charges_e": {"Ba": 2.86, "Hf": 4.87, "O": -2.44, "Ti": 4.4}}, "run_times": ["r²SCAN+rVV10 relaxation, perturbation theory with a field and Allen–Feldman sums in our DFT code (99 atoms): 791 s on 16 vCPUs (AMD EPYC)."]}